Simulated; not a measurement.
{"material": "amorphous SiO₂/largely crystalline HfO₂ with an oxide layer of 75% Ge and 25% Th", "family": "dipole layers between amorphous silica and largely crystalline hafnia", "design": {"dopant": "Ge", "codopant": "Th", "share": 25}, "added_cations_1e14_per_cm2": {"Ge": 5.44, "Th": 1.81}, "method": "Learned potentials made this structure. NEP89 quenched the two films, and PET-MAD relaxed them, and then, with every mass set to 25 u, melted the middle of the stack at 5000 K, held it at 3200 K for 4.5 ps, cooled it to 1400 K in 9 ps and then to 100 K, and relaxed it. r²SCAN at 500 eV (PAW, Γ point, dipole correction) then relaxed it for up to 12 steps, towards 0.12 eV/Å. Atoms tagged 0 stayed where the potentials put them, and those tagged 2 moved as one body. The undoped stacks' and crystalline oxides' values were calculated beforehand in the DFT code, with the same PAW files. A threshold shift is the vacuum step of a blank, which is the same stack with a layer of HfO₂, less this stack's.", "check_against_measurements": "This method missed its check: for six elements, differences between mean shifts were 0.32 V off, where 0.25 was allowed and predicting no change gives 0.44. That supports a large change's direction, and not its size. The other quantities are unchecked. No measured shift was compared for Ge. No measured shift was compared for Th.", "limits": "There is no silicon channel, gate metal or fixed charge, and the layer was put at the interface by hand. The potentials have no explicit long-range electrostatics. PET-MAD's energies favour large dipoles more than r²SCAN's do, so it probably exaggerates differences between layers. The slab's free faces can set its gap. The melt's height is fixed by an assumed volume for each oxide, which the added thickness mostly repeats.", "note": "This is one small glass. Its step scatters from glass to glass by 0.6 to 1.2 V, depending on the layer, so only the mean of many is a prediction. A state's shares are as the DFT code divides it among the atoms, and another division would give other shares.", "zero_of_the_shifts": "The blank only adds HfO₂ to HfO₂, which should shift nothing, yet its vacuum step lies 0.26 ± 0.05 V from that of the stack with no layer, for an unknown cause. So the zero of these shifts is unsure by about that much, and those from the blank were mostly more negative than the measured ones. This layer's mean shift is negative from the blank and positive from the stack with no layer, so the calculation doesn't show which way it moves a threshold.", "threshold_shift_of_all_cells_V": {"mean": -0.106, "standard_error": 0.07, "cells": 124, "mean_from_the_stack_with_no_layer": 0.166}, "r2SCAN": {"vacuum_step_hafnia_less_silica_eV": -0.008, "slab_gap_eV": 3.171, "highest_filled_state_shares": {"O": 0.95, "Si": 0.0, "Hf": 0.04, "Ge": 0.0, "Th": 0.0}, "lowest_empty_state_shares": {"O": 0.6, "Si": 0.03, "Hf": 0.1, "Ge": 0.22, "Th": 0.05}, "threshold_shift_V": -1.019, "largest_force_left_eV_per_angstrom": 0.092, "dopants": {"Ge": {"effective_coordination_number": 4.02, "oxygen_bond_angstrom": 1.765, "share_of_its_oxygens_on_Si": 0.1, "share_of_its_oxygens_on_Hf": 0.7}, "Th": {"effective_coordination_number": 5.18, "oxygen_bond_angstrom": 2.297, "share_of_its_oxygens_on_Si": 0.64, "share_of_its_oxygens_on_Hf": 0.45}}, "Si_O_Si_bridges": 43, "oxygens_on_one_Si": 10, "O_O_bonds": 0}, "structure_from_the_learned_potentials": {"cell_angstrom": [10.5, 10.5, 29.0], "elements": "O Si O Si O O O O O O Si O Si O O O O Si O Si O O O Si O O Si O O O O Si Si Si O O Si O Si O O O O O O O Si Si Si O Si O Si Si O Si O O O O Si O Si Si O O O O O O Si O O Hf O O O O O O O Hf O O Hf O O Hf Hf Hf Hf O O O O O Hf O O O O O Hf O Hf Hf Hf O Hf O Hf Hf O O O Hf O Hf Hf O O O O Hf O O O O O O Hf O O Hf O O Hf O O Hf Hf O O O O O O O O O Ge O Ge Ge O O Ge O O O O Th O Ge Th O Ge O", "tags": "100011000101101101011011100110011111000111001110001001111000010000000100112112122211122211122211212112212121122112112112212212222112221121122211111111111111111111111111", "positions_angstrom": [[1.787, 3.291, 10.202], [8.499, 0.38, 6.348], [6.005, 5.307, 7.94], [9.253, 5.872, 6.883], [7.094, 2.673, 11.915], [6.878, 4.043, 9.908], [2.183, 1.842, 8.129], [8.112, 10.235, 7.791], [0.698, 2.908, 6.208], [6.072, 9.25, 9.49], [9.8, 2.844, 7.056], [10.162, 6.955, 10.527], [2.156, 1.761, 9.728], [5.594, 0.103, 7.322], [3.378, 4.136, 12.126], [9.109, 1.319, 10.653], [1.512, 9.627, 7.797], [6.302, 8.097, 10.623], [10.091, 1.973, 8.392], [9.255, 7.843, 9.498], [4.342, 3.897, 9.64], [7.318, 10.379, 5.336], [6.78, 1.141, 9.583], [3.026, 4.256, 10.492], [6.175, 8.249, 12.248], [7.854, 5.862, 6.051], [1.434, 7.113, 6.034], [1.038, 0.672, 10.111], [2.86, 8.299, 9.781], [1.994, 0.681, 5.768], [9.397, 4.352, 7.422], [10.04, 0.651, 9.522], [1.193, 10.367, 14.082], [4.232, 5.37, 12.871], [6.478, 2.137, 15.07], [5.162, 7.01, 10.156], [5.011, 2.874, 6.133], [5.503, 6.865, 5.833], [4.252, 7.87, 5.841], [7.835, 7.725, 10.288], [3.256, 5.47, 18.223], [3.467, 1.41, 10.63], [9.069, 6.907, 8.146], [4.816, 9.271, 5.125], [9.741, 9.446, 9.46], [2.708, 5.78, 10.11], [6.976, 4.26, 11.516], [2.5, 8.381, 8.189], [2.096, 2.129, 6.524], [8.59, 2.023, 6.326], [3.594, 7.052, 10.536], [5.71, 4.23, 5.552], [5.738, 3.947, 8.816], [9.497, 6.224, 11.839], [8.239, 5.219, 11.632], [7.534, 1.346, 11.03], [9.054, 7.326, 12.932], [1.685, 7.072, 7.653], [0.053, 6.23, 5.915], [9.991, 10.393, 6.042], [1.025, 9.971, 6.267], [5.746, 4.966, 12.363], [6.66, 10.376, 8.504], [6.28, 5.552, 6.339], [3.852, 8.416, 7.308], [5.303, 1.534, 5.251], [3.381, 3.003, 6.099], [5.571, 2.79, 7.678], [1.128, 8.597, 5.439], [0.151, 5.23, 12.4], [5.718, 0.02, 5.698], [2.946, 6.941, 5.348], [0.693, 9.862, 17.482], [6.656, 0.692, 19.701], [6.498, 9.169, 22.055], [8.12, 5.497, 20.279], [1.258, 0.896, 15.5], [6.495, 3.922, 22.057], [8.885, 3.833, 14.209], [8.248, 3.596, 23.868], [8.247, 8.847, 23.868], [4.745, 5.036, 22.35], [1.086, 3.154, 13.935], [1.179, 0.01, 20.183], [1.058, 3.894, 18.438], [9.996, 9.17, 22.052], [1.254, 1.154, 23.815], [8.246, 10.285, 22.342], [2.241, 5.87, 16.271], [2.912, 0.806, 19.626], [10.052, 6.206, 19.749], [9.999, 1.196, 21.861], [4.748, 1.154, 23.814], [2.994, 3.923, 22.057], [8.84, 7.779, 19.306], [7.031, 2.551, 19.501], [4.748, 10.284, 22.343], [0.261, 2.076, 17.846], [1.245, 3.594, 23.875], [9.686, 4.314, 18.89], [4.746, 7.452, 20.057], [6.497, 6.446, 21.865], [2.996, 7.7, 23.447], [8.385, 10.335, 20.235], [2.996, 2.447, 23.442], [4.994, 1.58, 16.349], [9.997, 2.45, 23.443], [0.831, 5.87, 17.696], [3.624, 1.42, 12.605], [1.242, 8.847, 23.869], [1.246, 5.034, 22.35], [10.084, 9.388, 19.378], [4.739, 0.218, 20.183], [2.999, 1.2, 21.855], [1.346, 5.183, 20.186], [2.897, 7.043, 19.724], [4.742, 3.594, 23.871], [6.658, 7.095, 19.706], [2.701, 9.535, 16.916], [10.0, 3.919, 22.056], [8.24, 1.157, 23.812], [0.878, 7.823, 19.807], [1.253, 6.406, 23.819], [1.245, 10.286, 22.342], [3.304, 0.896, 17.624], [3.001, 6.45, 21.863], [2.995, 9.174, 22.06], [9.996, 6.446, 21.865], [8.248, 6.406, 23.82], [10.203, 9.921, 13.838], [7.64, 4.19, 18.646], [6.495, 1.196, 21.856], [4.748, 8.844, 23.868], [6.498, 7.698, 23.447], [6.553, 8.909, 18.612], [6.403, 0.699, 17.537], [9.997, 7.702, 23.444], [2.987, 8.906, 18.721], [4.874, 4.697, 20.236], [6.495, 2.449, 23.44], [8.248, 5.036, 22.348], [4.747, 6.403, 23.824], [7.351, 0.148, 12.072], [8.062, 3.675, 16.819], [8.865, 10.149, 17.649], [1.848, 0.778, 12.93], [4.477, 10.287, 13.001], [3.632, 2.171, 14.706], [4.965, 3.19, 17.588], [4.455, 10.068, 15.818], [10.492, 4.533, 13.979], [2.194, 9.2, 14.554], [4.129, 4.032, 18.87], [2.001, 2.538, 15.254], [6.558, 5.832, 18.253], [3.958, 5.71, 14.409], [7.192, 9.626, 17.172], [3.183, 7.627, 16.232], [2.095, 3.71, 16.538], [3.682, 6.859, 12.198], [0.768, 5.713, 14.984], [4.375, 8.47, 14.223], [7.052, 9.0, 15.553], [10.169, 0.76, 16.882], [8.137, 9.198, 13.464], [2.744, 2.892, 19.313], [8.09, 2.755, 15.387], [9.084, 1.276, 15.568]]}, "structure_after_r2SCAN": {"cell_angstrom": [10.5, 10.5, 29.0], "elements": "O Si O Si O O O O O O Si O Si O O O O Si O Si O O O Si O O Si O O O O Si Si Si O O Si O Si O O O O O O O Si Si Si O Si O Si Si O Si O O O O Si O Si Si O O O O O O Si O O Hf O O O O O O O Hf O O Hf O O Hf Hf Hf Hf O O O O O Hf O O O O O Hf O Hf Hf Hf O Hf O Hf Hf O O O Hf O Hf Hf O O O O Hf O O O O O O Hf O O Hf O O Hf O O Hf Hf O O O O O O O O O Ge O Ge Ge O O Ge O O O O Th O Ge Th O Ge O", "tags": "100011000101101101011011100110011111000111001110001001111000010000000100112112122211122211122211212112212121122112112112212212222112221121122211111111111111111111111111", "positions_angstrom": [[1.855, 3.232, 10.238], [8.499, 0.38, 6.348], [6.005, 5.307, 7.94], [9.253, 5.872, 6.883], [7.196, 2.627, 11.862], [6.936, 3.973, 9.838], [2.183, 1.842, 8.129], [8.112, 10.235, 7.791], [0.698, 2.908, 6.208], [6.126, 9.217, 9.482], [9.8, 2.844, 7.056], [10.299, 6.954, 10.43], [2.239, 1.725, 9.718], [5.594, 0.103, 7.322], [3.501, 4.125, 12.072], [9.178, 1.262, 10.645], [1.512, 9.627, 7.797], [6.401, 8.051, 10.59], [10.091, 1.973, 8.392], [9.35, 7.853, 9.462], [4.359, 3.91, 9.619], [7.318, 10.379, 5.336], [6.807, 1.12, 9.585], [3.053, 4.248, 10.49], [6.389, 8.073, 12.224], [7.854, 5.862, 6.051], [1.434, 7.113, 6.034], [1.104, 0.652, 10.092], [2.912, 8.28, 9.769], [1.994, 0.681, 5.768], [9.397, 4.352, 7.422], [10.114, 0.649, 9.498], [1.535, 10.172, 13.83], [4.414, 5.288, 12.772], [6.812, 2.005, 14.763], [5.241, 6.992, 10.096], [5.011, 2.874, 6.133], [5.503, 6.865, 5.833], [4.252, 7.87, 5.841], [7.961, 7.768, 10.293], [3.631, 5.298, 17.911], [3.63, 1.333, 10.436], [9.069, 6.907, 8.146], [4.816, 9.271, 5.125], [9.819, 9.446, 9.398], [2.746, 5.773, 10.08], [7.141, 4.203, 11.426], [2.5, 8.381, 8.189], [2.096, 2.129, 6.524], [8.59, 2.023, 6.326], [3.67, 7.024, 10.494], [5.71, 4.23, 5.552], [5.738, 3.947, 8.816], [9.715, 6.09, 11.702], [8.435, 5.123, 11.44], [7.608, 1.28, 11.012], [9.296, 7.1, 12.878], [1.685, 7.072, 7.653], [0.053, 6.23, 5.915], [9.991, 10.393, 6.042], [1.025, 9.971, 6.267], [5.93, 4.936, 12.264], [6.66, 10.376, 8.504], [6.28, 5.552, 6.339], [3.852, 8.416, 7.308], [5.303, 1.534, 5.251], [3.381, 3.003, 6.099], [5.571, 2.79, 7.678], [1.128, 8.597, 5.439], [0.408, 5.082, 12.122], [5.718, 0.02, 5.698], [2.946, 6.941, 5.348], [1.038, 9.702, 17.172], [7.09, 0.54, 19.377], [6.943, 9.012, 21.703], [8.541, 5.348, 19.925], [1.585, 0.729, 15.214], [6.941, 3.765, 21.704], [9.198, 3.68, 13.886], [8.694, 3.439, 23.515], [8.693, 8.691, 23.516], [5.191, 4.88, 21.998], [1.373, 2.961, 13.657], [1.582, -0.131, 19.857], [1.449, 3.693, 18.142], [10.442, 9.014, 21.699], [1.7, 0.997, 23.462], [8.692, 10.128, 21.989], [2.606, 5.718, 16.004], [3.349, 0.583, 19.303], [10.485, 6.048, 19.372], [10.445, 1.039, 21.508], [5.194, 0.997, 23.462], [3.439, 3.766, 21.705], [9.263, 7.63, 18.982], [7.435, 2.389, 19.126], [5.194, 10.127, 21.99], [0.607, 1.92, 17.485], [1.69, 3.437, 23.522], [10.085, 4.124, 18.58], [5.164, 7.295, 19.665], [6.942, 6.29, 21.513], [3.442, 7.543, 23.094], [8.824, 10.193, 19.89], [3.442, 2.29, 23.09], [5.344, 1.452, 16.065], [10.443, 2.293, 23.09], [1.179, 5.7, 17.413], [3.959, 1.168, 12.386], [1.688, 8.69, 23.516], [1.692, 4.878, 21.997], [10.499, 9.244, 19.067], [5.189, 0.067, 19.849], [3.445, 1.043, 21.502], [1.769, 5.018, 19.852], [3.314, 6.919, 19.406], [5.188, 3.437, 23.518], [7.098, 6.937, 19.359], [3.036, 9.436, 16.635], [10.445, 3.762, 21.703], [8.685, 1.0, 23.46], [1.31, 7.673, 19.455], [1.698, 6.25, 23.466], [1.691, 10.13, 21.989], [3.644, 0.802, 17.279], [3.447, 6.293, 21.51], [3.441, 9.018, 21.708], [10.442, 6.289, 21.512], [8.694, 6.249, 23.468], [10.556, 9.71, 13.546], [8.044, 4.046, 18.316], [6.94, 1.04, 21.504], [5.194, 8.687, 23.516], [6.943, 7.541, 23.094], [6.959, 8.767, 18.309], [6.764, 0.547, 17.2], [10.443, 7.545, 23.092], [3.39, 8.916, 18.475], [5.344, 4.526, 19.875], [6.94, 2.292, 23.088], [8.694, 4.879, 21.995], [5.192, 6.247, 23.472], [7.407, 0.066, 12.023], [8.474, 3.489, 16.5], [9.217, 9.988, 17.299], [2.159, 0.602, 12.684], [4.646, 9.966, 12.665], [3.956, 1.988, 14.392], [5.351, 3.056, 17.261], [4.813, 9.937, 15.536], [10.818, 4.363, 13.709], [2.519, 9.022, 14.358], [4.506, 3.86, 18.562], [2.329, 2.374, 14.958], [7.007, 5.714, 17.881], [4.218, 5.571, 14.325], [7.549, 9.477, 16.856], [3.513, 7.498, 16.084], [2.469, 3.546, 16.234], [3.834, 6.786, 12.146], [1.13, 5.529, 14.696], [4.752, 8.277, 14.089], [7.36, 8.813, 15.252], [10.506, 0.6, 16.546], [8.476, 9.069, 13.248], [3.151, 2.713, 19.004], [8.433, 2.584, 15.066], [9.41, 1.088, 15.212]]}, "run_times": ["melt and quench of 2 cells with the learned potential PET-MAD, 64 runs (168 atoms): 2,076 to 5,942 s each on 4 vCPUs (AMD EPYC, Intel Xeon).", "r²SCAN relaxation, 127 runs (168 atoms): 163 to 1,431 s each on 16 vCPUs (AMD EPYC, Intel Xeon).", "HSE06 single point, 4 runs (168 atoms): 518 to 877 s each on 16 vCPUs (AMD EPYC, Intel Xeon)."]}